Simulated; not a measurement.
{"title": "HF breaking the Sn–Si back bond of (*Si)₂SnF₂, on Si(100)-(2×1), with one F on each dimer atom (after 1 F₂)", "sort": "cleavage of a back bond", "process": "chemical etching, by neutral molecules or atoms in a vacuum, with no ions, light or solvent", "equation": "(*Si)₂SnF₂ + HF(g) → (*Si)SnF₃ + *SiH", "notation": "A star marks an atom that is bound to the rest of the solid, a dot a dangling bond, and (g) one molecule or atom in the gas.", "surface": "Si(100)-(2×1), with one F on each dimer atom. Sn took the place of the reacting Si atom. The surface had already been through (*Si)₂(*SiF)SnF + F₂(g) → (*Si)₂SnF₂ + *SiF₂. Each earlier step gave the lowest such product that a search found, whatever its barrier.", "molecules": ["HF, hydrogen fluoride"], "series": [{"series": "A molecule breaks one of a surface atom's bonds (the proton's relay: none; the surface: Si(100)-(2×1), with one F on each dimer atom; the site: 1; the bond: to *Si (a back bond); the atom's end groups: F₂; the atom's bonds to the solid: 2; the earlier steps: 1 × F₂; the reacting element: Sn)", "what_changes": "the etchant", "here": "HF"}, {"series": "A molecule breaks one of a surface atom's bonds (the etchant: HF; the proton's relay: none; the surface: Si(100)-(2×1), with one F on each dimer atom; the site: 1; the bond: to *Si (a back bond); the atom's end groups: F₂; the atom's bonds to the solid: 2; the earlier steps: 1 × F₂)", "what_changes": "the reacting element", "here": "Sn"}, {"series": "A molecule breaks one of a surface atom's bonds (the etchant: HF; the proton's relay: none; the surface: Si(100)-(2×1), with one F on each dimer atom; the site: 1; the atom's end groups at first: F; the reacting element: Sn; the kind of bond: one to the solid; the earlier steps' gas: F₂)", "what_changes": "the number of earlier steps on that atom, and where an atom has unlike bonds the one that breaks", "here": "1, (*Si)₂SnF₂, bond to *Si (a back bond)"}, {"series": "A molecule breaks one of a surface atom's bonds (the etchant: HX; the proton's relay: none; the surface: Si(100)-(2×1), with one X on each dimer atom; the site: 1; the bond: to *Si (a back bond); the atom's end groups: X₂; the atom's bonds to the solid: 2; the earlier steps: 1 × X₂; the reacting element: Sn)", "what_changes": "the halogen X", "here": "F"}], "method": {"slab": "The slab was cut from the bulk crystal, with 7 atomic layers and an H-capped back. The lowest 2 layers and their H are held. For this record DFT relaxed all but the 32 held atoms of the slab's 82 (SnSi₅₅H₁₆F₁₀), in a periodic cell of 10.87 by 10.87 Å at 90° (1.18 nm²) that is 25 Å high. The cell's sides and the held atoms' places were set beforehand, with our DFT code, another plane-wave PAW code.", "dft": "Plane-wave PAW DFT in VASP 6.6.1, with a cutoff of 500 eV, a 2×2 mesh of k-points shifted from Γ by 0.5 and 0.5 of a step, Gaussian smearing of 0.01 eV and a dipole correction. Each gas is one molecule in a box, at the same cutoff. The PAW datasets are VASP's F_GW_new, H_GW, Si and Sn_d, whose projectors are applied in real space on slabs. Structures were converged on r²SCAN+rVV10's own forces, to 0.03 eV/Å unless a doubt says otherwise, by our optimiser, in which a learned potential only chooses the next point. Each energy is then a single point from a fresh start, with its total moment held at a whole number. Where a closed shell on a slab had orbitals that polarise easily, or a narrow gap, a start with opposed moments was tried too, and a triplet if that won, if the gap was narrow or, in r²SCAN+rVV10, if one atom had filled and empty levels close together. A molecule with a small gap was tried at other total moments. Other methods began from r²SCAN+rVV10's moments, and on a slab kept an open shell's total. The lowest state is given, and that search can miss a lower one. The values in HSE06-D3(BJ), rev-vdW-DF2 and RPBE are such single points on r²SCAN+rVV10's structures, and not those methods' own minima or saddles. RPBE has no dispersion term, so can put a state that dispersion binds, as it does a large adsorbed molecule, far too high. Short launches in RPBE start each run, seed its spins, and print the charges of r²SCAN+rVV10's orbitals, which they then hold still. Their energies and forces, of which VASP can warn, aren't used. HSE06's exact exchange is on VASP's coarser grid (PRECFOCK = Fast), which by an estimate puts about 1% of such cases off by 0.02 to 0.05 eV, or over 10% of a small value.", "search": "Paths were searched with the potential PET-MAD (PET-MAD-S 1.6, learned from r²SCAN without spin), with D3(BJ) added. From 2 choices of reacting atoms it relaxed 109 poses with the bonds half made, tried to climb from 15 of them to saddles, and drove the bonds from 10 other starts, and found 24 paths, repeats included. 3 of the lowest paths were then tried in DFT. The record gives one that runs downhill from the gas if there is one, and otherwise the lowest, preferring those without side reactions. Each saddle has a negative curvature in DFT, and was followed down on both sides. A lower path, or another reaction altogether, may exist. Any barrier between the gas and the path's start wasn't searched for in DFT. Beside those counts, a second search from 33 new starts, with another learned potential, offered DFT two further paths. The path that is given came from it. The lowest product was also sought by a second search, from new starts.", "clusters": "A value “on a cluster” is the slab's in HSE06-D3(BJ), plus the named method's less HSE06-D3(BJ)'s on H13F3Si5Sn, which is cut from each structure around the reacting atoms, with H on its 12 cut bonds. A gas is its own cluster. Those runs are PySCF's, all-electron and scalar-relativistic (X2C), with density fitting and no counterpoise correction. The functionals are in x2c-TZVPPall with added diffuse functions, and the VV10 and rVV10 terms are evaluated on densities that were converged without them. CCSD(T) is on restricted Hartree–Fock orbitals in x2c-TZVPPall, with a frozen core, and without the empty natural orbitals that MP2 and HSE06 hardly fill. MP2 adds those orbitals and the step to x2c-QZVPPall with diffuse functions, without extrapolating. Whatever the cluster leaves out, such as most of a molecule's binding by dispersion, stays the hybrid's. As a test of the cut, the change from r²SCAN+rVV10 to HSE06-D3(BJ) in the barrier differs by 0.02 eV between cluster and slab, or 1% of that value. In six steps of deposition, ωB97M-V's values on a cluster lay a mean 0.07 eV (6%) from its values on the whole slab in our DFT code, mostly binding more, and 0.19 eV (25%) for one adsorption.", "zero_point_terms": "They are harmonic, from the vibrations of 10 atoms at and around the reacting bonds, with all the others held. DFT's are from central differences of 0.03 Å, which soften the turning of an X–H, so that a free H₂'s or HF's reads up to about 200i cm⁻¹. "}, "known_errors": ["Where 17 saddles from the same search were set against experiments, mostly for small molecules on silicon and metals, r²SCAN+rVV10's energy from the gas was off by 0.38 eV on average (70% of their mean size), and too low in 16. Against seven measured activation energies of eliminations from silanes, halodisilanes and germanes in the gas, r²SCAN+rVV10 with zero-point terms was off by 0.18 eV on average (8%), and missed our mark on the changes between like reactions (0.28 eV off, or about 100% of their mean size). On those molecules ωB97M-V (7%) and CCSD(T) (5%) met our marks. The highest step of one atom's removal didn't predict the measured activation energies of eight whole etches of Si and SiO₂, and missed our mark. Three of those, all by halogens or their atoms, had a stage for which no path to a stable product was found, and the other five were off by 0.8 eV on average (about 80%). These checks, and any counts of repeated searches, are from calculations in our DFT code, another code. The quickest 26 of 28 steps that were searched afresh in both codes had the same sort of outcome, though in one a search found only a part of the path. Their r²SCAN+rVV10 barriers and other energies differed by a mean 0.018 eV (under 2%), and by at most 0.05 eV but for two reaction energies (0.13 and 0.28 eV), whose searches probably found different products. The other 2 weren't compared.", "In a random 44 steps with a whole barrier, a harder search from another seed moved that by a mean 0.04 eV (3%), and lowered no highest saddle by over 0.05 eV, but in two it found only a barrier 0.3 or 0.5 eV (5 or 48%) higher. Of eight with a partial or stray path, it lowered one by 1.05 eV (75% of those barriers' mean). Of 11 with no barrier, it gave a saddle in one. ", "Energies are electronic ones, extrapolated to no smearing, with no zero-point, thermal or entropy terms and no spin–orbit coupling. They hold for this slab and coverage, and the slab's size wasn't varied for this case.", "A surface that earlier steps prepared may not be in its lowest form. "], "reacting_bonds": {"mechanism_searched": "The reacting Sn atom gains F, and the Si atom from which it parts gains H.", "site_and_mechanism": "directly", "bonds_to_form": ["Sn49–F83", "Si41–H84"], "bonds_to_break": ["F83–H84", "Sn49–Si41"]}, "outcome": "One saddle was found on the path.", "values": [{"quantity": "barrier", "definition": "The energy of the saddle less that of the adsorbed complex. The path itself starts 0.03 eV above the latter, and no barrier between those two was calculated.", "eV": {"r²SCAN+rVV10": 1.53, "CCSD(T) on a cluster": 1.88, "HSE06-D3(BJ)": 1.73, "rev-vdW-DF2": 1.52, "RPBE": 1.49, "ωB97M-V on a cluster": 1.86}, "agreement": "The slab's 3 methods with dispersion span 0.21 eV, or 14% of r²SCAN+rVV10's value.", "zero_point_term_to_add_eV": {"r²SCAN+rVV10": -0.14}}, {"quantity": "saddle's energy from the gas", "definition": "The energy of the saddle less that of the reactants apart. It's negative where the saddle lies below the gas's level.", "eV": {"r²SCAN+rVV10": 1.06, "CCSD(T) on a cluster": 1.55, "HSE06-D3(BJ)": 1.39, "rev-vdW-DF2": 1.15, "RPBE": 1.5, "ωB97M-V on a cluster": 1.47}, "agreement": "The slab's 3 methods with dispersion agree on the sign, and span 0.33 eV, or 31% of r²SCAN+rVV10's value. RPBE, without dispersion, has the same sign as r²SCAN+rVV10.", "zero_point_term_to_add_eV": {"r²SCAN+rVV10": -0.07}}, {"quantity": "reverse barrier", "definition": "The energy of the saddle less that of the path's end.", "eV": {"r²SCAN+rVV10": 1.26, "CCSD(T) on a cluster": 1.55, "HSE06-D3(BJ)": 1.29, "rev-vdW-DF2": 1.26, "RPBE": 1.28, "ωB97M-V on a cluster": 1.55}, "agreement": "The slab's 3 methods with dispersion span 0.03 eV, or 2% of r²SCAN+rVV10's value.", "zero_point_term_to_add_eV": {"r²SCAN+rVV10": -0.09}}, {"quantity": "adsorption energy", "definition": "The energy of the adsorbed complex less that of the reactants apart. It's negative where the gas binds, before it reacts. Only places near the reacting sites were searched.", "eV": {"r²SCAN+rVV10": -0.47, "CCSD(T) on a cluster": -0.33, "HSE06-D3(BJ)": -0.34, "rev-vdW-DF2": -0.38, "RPBE": 0.01, "ωB97M-V on a cluster": -0.39}, "agreement": "The slab's 3 methods with dispersion agree on the sign, and span 0.13 eV, or 28% of r²SCAN+rVV10's value.", "zero_point_term_to_add_eV": {"r²SCAN+rVV10": 0.07}}, {"quantity": "reaction energy", "definition": "The energy of the path's end less that of the reactants apart. It's negative where the step releases energy. The product is the minimum in which this path ends, and may not be the lowest.", "eV": {"r²SCAN+rVV10": -0.19, "CCSD(T) on a cluster": 0.0, "HSE06-D3(BJ)": 0.1, "rev-vdW-DF2": -0.11, "RPBE": 0.22, "ωB97M-V on a cluster": -0.08}, "agreement": "The slab's 3 methods with dispersion disagree on the sign, and span 0.29 eV, or 153% of r²SCAN+rVV10's value. RPBE, without dispersion, has the opposite sign to r²SCAN+rVV10.", "zero_point_term_to_add_eV": {"r²SCAN+rVV10": 0.01}}], "rate_constants": {"about": "log₁₀ of rates in s⁻¹ over one saddle at one site, by harmonic transition-state theory. Each takes its method's energies, and r²SCAN+rVV10's quantum vibrations of the atoms that the zero-point terms cover, with those under 50 cm⁻¹ raised to that. The spread is that of the methods with dispersion. It isn't the whole error, since tunnelling, other paths, anharmonic motion and the other atoms' entropy are left out. None is given where a barrier is too low for the theory, or from a molecule that the method binds by under 3kT. They haven't been checked against measurements, and aren't rates of growth or etching.", "tables": [{"of": "From the gas over the saddle. It's for a free site and an ideal gas at 1 Torr, and holds while adsorbed molecules mostly desorb again. None is given where they would mostly fill the site.", "rates": [{"celsius": 25, "log10_per_second": {"r²SCAN+rVV10": -13.6, "CCSD(T) on a cluster": -21.8, "HSE06-D3(BJ)": -19.1, "rev-vdW-DF2": -15.0, "RPBE": -20.9, "ωB97M-V on a cluster": -20.4}, "spread_in_decades": 8.2}, {"celsius": 250, "log10_per_second": {"r²SCAN+rVV10": -6.5, "CCSD(T) on a cluster": -11.2, "HSE06-D3(BJ)": -9.7, "rev-vdW-DF2": -7.3, "RPBE": -10.7, "ωB97M-V on a cluster": -10.4}, "spread_in_decades": 4.7}, {"celsius": 600, "log10_per_second": {"r²SCAN+rVV10": -2.6, "CCSD(T) on a cluster": -5.4, "HSE06-D3(BJ)": -4.5, "rev-vdW-DF2": -3.1, "RPBE": -5.1, "ωB97M-V on a cluster": -5.0}, "spread_in_decades": 2.8}]}, {"of": "From the adsorbed complex over the saddle. The molecule can desorb instead, so this doesn't rank gases by how readily they react.", "rates": [{"celsius": 25, "log10_per_second": {"r²SCAN+rVV10": -11.2, "CCSD(T) on a cluster": -17.1, "HSE06-D3(BJ)": -14.5, "rev-vdW-DF2": -11.1, "RPBE": null, "ωB97M-V on a cluster": -16.8}, "spread_in_decades": 6.0}, {"celsius": 250, "log10_per_second": {"r²SCAN+rVV10": -1.1, "CCSD(T) on a cluster": -4.5, "HSE06-D3(BJ)": -3.0, "rev-vdW-DF2": -1.0, "RPBE": null, "ωB97M-V on a cluster": -4.3}, "spread_in_decades": 3.5}, {"celsius": 600, "log10_per_second": {"r²SCAN+rVV10": 4.3, "CCSD(T) on a cluster": 2.3, "HSE06-D3(BJ)": 3.2, "rev-vdW-DF2": 4.3, "RPBE": null, "ωB97M-V on a cluster": 2.4}, "spread_in_decades": 2.0}]}, {"of": "Backwards from the path's end over the saddle.", "rates": [{"celsius": 25, "log10_per_second": {"r²SCAN+rVV10": -7.3, "CCSD(T) on a cluster": -12.3, "HSE06-D3(BJ)": -8.0, "rev-vdW-DF2": -7.3, "RPBE": -7.7, "ωB97M-V on a cluster": -12.2}, "spread_in_decades": 5.0}, {"celsius": 250, "log10_per_second": {"r²SCAN+rVV10": 1.3, "CCSD(T) on a cluster": -1.5, "HSE06-D3(BJ)": 0.9, "rev-vdW-DF2": 1.3, "RPBE": 1.1, "ωB97M-V on a cluster": -1.5}, "spread_in_decades": 2.8}, {"celsius": 600, "log10_per_second": {"r²SCAN+rVV10": 5.9, "CCSD(T) on a cluster": 4.2, "HSE06-D3(BJ)": 5.7, "rev-vdW-DF2": 5.9, "RPBE": 5.8, "ωB97M-V on a cluster": 4.3}, "spread_in_decades": 1.7}]}]}, "notes": ["A separate search over sites and conformers found no product of this equation alone that lies more than 0.05 eV below this path's."], "states": {"about": "All of these are r²SCAN+rVV10's, unless a key names another method. An atom's number is its place in the cell, and a bonded neighbour is any atom within about 1.3 times the sum of the covalent radii, which at a saddle can be a mere contact. Energies count from the surface before the step, with any arriving gas far away. An imaginary wavenumber is from DFT's curvature along a direction that the optimiser's model gave, so its size is roughly a lower limit. Stiff vibrations are the harmonic ones above 1300 cm⁻¹, of the atoms around the reacting bonds alone. A slab's gap and edges are those of the whole thin slab at its k-points, surface states and underside included, so they aren't the material's own. Those points omit Γ, so they can overstate even the slab's gap, and serve only to compare states. Where a molecule has no bound empty level, its LUMO is a state of its box. The dipole is the whole cell's, and is positive where its positive end is on top. Bader's charges are left out where their basins were doubtful, and on a slab with covalent bonds between like atoms, where their signs can mislead. Hirshfeld's are on another scale, and are usually several times smaller. ", "in_order": [{"state": "the surface before the step", "is": "a minimum", "lengths_Å": {"Sn49–Si41": 2.57}, "bonded_neighbours_Å": {"Si41": "Si50 2.33, Si37 2.35, Si34 2.37, Sn49 2.57", "Sn49": "F81 1.91, F73 1.99, Si41 2.57, Si48 2.57"}, "hirshfeld_charges_e": {"Si41": -0.02, "Sn49": 0.47}, "gap_eV": {"r²SCAN+rVV10": 1.4, "HSE06-D3(BJ)": 1.85}, "band_edges_from_the_vacuum_eV": {"r²SCAN+rVV10": {"highest_filled": -6.92, "lowest_empty": -5.52}, "HSE06-D3(BJ)": {"highest_filled": -7.28, "lowest_empty": -5.43}}, "dipole_e_Å": -1.19}, {"state": "the arriving gas", "is": "a molecule of HF", "lengths_Å": {"F83–H84": 0.92}, "stiff_vibrations_per_cm": [4055], "bonded_neighbours_Å": {"F83": "H84 0.92", "H84": "F83 0.92"}, "hirshfeld_charges_e": {"F83": -0.22, "H84": 0.22}, "homo_lumo_gap_eV": {"r²SCAN+rVV10": 9.72, "HSE06-D3(BJ)": 10.73}}, {"state": "the adsorbed complex", "is": "a minimum off the path, the lowest that was found with the gas whole, which may lie at another site", "energy_eV": -0.47, "lengths_Å": {"F83–H84": 0.94, "H84–F81": 1.78, "F83–Sn49": 3.05}, "stiff_vibrations_per_cm": [3649], "bonded_neighbours_Å": {"Sn49": "F81 1.95, F73 1.99, Si41 2.54, Si48 2.56", "F81": "Sn49 1.95", "F83": "H84 0.94", "H84": "F83 0.94"}, "hirshfeld_charges_e": {"Sn49": 0.46, "F81": -0.24, "F83": -0.18, "H84": 0.16}, "gap_eV": {"r²SCAN+rVV10": 1.42, "HSE06-D3(BJ)": 1.87}, "dipole_e_Å": -1.05}, {"state": "the path's start", "is": "a minimum", "energy_eV": -0.43, "lengths_Å": {"Sn49–F83": 2.97, "Si41–H84": 3.37, "F83–H84": 0.93, "Sn49–Si41": 2.56}}, {"state": "the saddle", "is": "a saddle", "energy_eV": 1.06, "lengths_Å": {"Sn49–F83": 2.06, "Si41–H84": 1.74, "F83–H84": 1.25, "Sn49–Si41": 3.03}, "angles_deg": {"H84–F83–Sn49": 77, "Si41–Sn49–F83": 69, "F83–H84–Si41": 169, "Sn49–Si41–H84": 44}, "imaginary_wavenumber_per_cm": 870, "bonded_neighbours_Å": {"Si41": "H84 1.74, Si37 2.34, Si50 2.35, Si34 2.36, Sn49 3.03", "Sn49": "F81 1.91, F73 1.97, F83 2.06, H84 2.16, Si48 2.57, Si41 3.03", "F83": "H84 1.25, Sn49 2.06", "H84": "F83 1.25, Si41 1.74, Sn49 2.16"}, "hirshfeld_charges_e": {"Si41": -0.03, "Sn49": 0.56, "F83": -0.15, "H84": 0.02}, "gap_eV": {"r²SCAN+rVV10": 1.22, "HSE06-D3(BJ)": 1.65}, "dipole_e_Å": -1.29}, {"state": "the path's end", "is": "a minimum", "energy_eV": -0.19, "lengths_Å": {"Sn49–F83": 1.9, "Si41–H84": 1.49, "F83–H84": 3.34, "Sn49–Si41": 3.66}, "stiff_vibrations_per_cm": [2158], "bonded_neighbours_Å": {"Si41": "H84 1.49, Si50 2.33, Si37 2.33, Si34 2.35", "Sn49": "F83 1.90, F81 1.95, F73 1.96, Si48 2.58", "F83": "Sn49 1.90", "H84": "Si41 1.49"}, "hirshfeld_charges_e": {"Si41": 0.06, "Sn49": 0.63, "F83": -0.25, "H84": -0.09}, "gap_eV": {"r²SCAN+rVV10": 1.56, "HSE06-D3(BJ)": 2.02}, "dipole_e_Å": -1.25}]}, "structures": {"about": "Positions in Å of the reacting groups and the atoms that hold them, with the vacuum along +z. The minima and saddles are r²SCAN+rVV10's. The slab is periodic in its plane, so two bonded atoms may be printed a cell apart.", "the path's start": "Si34 2.72 8.19 12.46; Si37 5.42 5.42 12.28; Si41 4.23 6.86 13.71; Si48 1.31 3.92 13.70; Sn49 2.61 5.56 15.20; Si50 6.04 7.69 14.93; F73 1.03 6.77 15.20; F81 2.78 5.43 17.10; F83 3.04 8.32 16.21; H84 3.83 8.35 16.70", "the saddle": "Si34 2.72 8.17 12.49; Si37 5.41 5.42 12.32; Si41 4.20 6.82 13.75; Si48 1.27 3.89 13.65; Sn49 2.34 5.25 15.56; Si50 6.04 7.76 14.87; F73 1.22 6.87 15.44; F81 1.77 4.44 17.19; F83 3.78 6.24 16.64; H84 4.07 6.55 15.46", "the path's end": "Si34 2.69 8.15 12.45; Si37 5.48 5.44 12.23; Si41 4.19 6.78 13.65; Si48 1.24 3.89 13.65; Sn49 1.60 5.31 15.78; Si50 5.92 7.65 14.94; F73 1.91 7.22 15.45; F81 -0.31 5.55 16.09; F83 2.38 5.13 17.50; H84 3.56 5.68 14.43"}, "run_times": ["search for the lowest product with the learned potential PET-MAD and D3(BJ), 2 runs (82 to 84 atoms): 196 to 258 s each on 16 vCPUs (AMD EPYC).", "relaxations with the learned potential PET-MAD and D3(BJ) (82 atoms): 220 s on 8 vCPUs (AMD EPYC).", "search for the step's paths with the learned potential PET-MAD and D3(BJ) (84 atoms): 2,440 s on 16 vCPUs (AMD EPYC).", "starts for a second search with the learned potential PET-MAD and D3(BJ) (84 atoms): 328 s on 8 vCPUs (AMD EPYC).", "searches for saddles and their ends with a learned potential, and not DFT (84 atoms): 26 s on one shared H100.", "single points on a second search's paths with the learned potential PET-MAD and D3(BJ) (84 atoms): 92 s on 4 vCPUs (AMD EPYC).", "first guesses at the step's saddles with the learned potential PET-MAD and D3(BJ) (84 atoms): 404 s on 16 vCPUs (AMD EPYC).", "relaxations with a learned potential, and not DFT (84 atoms): 35 s on one shared H100.", "checks of the proposed structures with the learned potential PET-MAD and D3(BJ) (84 atoms): 17 s on 8 vCPUs (AMD EPYC).", "single points of a molecule or a capped cluster in HSE06-D3(BJ), ωB97M-V, r²SCAN+rVV10, in a triple-zeta basis, in PySCF, 5 runs (2 to 22 atoms): 10 to 318 s each on 8 vCPUs (AMD EPYC, Intel Xeon).", "CCSD(T) of a molecule or a capped cluster in a triple-zeta basis, with MP2 in a quadruple-zeta one, in PySCF, 4 runs (20 to 22 atoms): 840 to 2,121 s each on 16 vCPUs (AMD EPYC, Intel Xeon).", "CCSD(T) of a molecule or a capped cluster in a triple-zeta basis, with MP2 in a quadruple-zeta one, in PySCF (2 atoms): 10 s on 8 vCPUs (AMD EPYC)."]}